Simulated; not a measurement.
{"material": "amorphous SiO₂/largely crystalline HfO₂ with an oxide layer of 50% Tm and 50% Y", "family": "dipole layers between amorphous silica and largely crystalline hafnia", "design": {"dopant": "Y", "codopant": "Tm", "share": 50}, "added_cations_1e14_per_cm2": {"Tm": 3.63, "Y": 3.63}, "method": "Learned potentials made this structure. NEP89 quenched the two films, and PET-MAD relaxed them, and then, with every mass set to 25 u, melted the middle of the stack at 5000 K, held it at 3200 K for 4.5 ps, cooled it to 1400 K in 9 ps and then to 100 K, and relaxed it. r²SCAN in our DFT code at 500 eV (PAW, Γ point, dipole correction) then relaxed it for up to 12 steps, towards 0.12 eV/Å. Atoms tagged 0 stayed where the potentials put them, and those tagged 2 moved as one body. The undoped stacks' and crystalline oxides' values were calculated beforehand in our DFT code, with the same PAW files. A threshold shift is the vacuum step of a blank, which is the same stack with a layer of HfO₂, less this stack's. The learned potential is poor for open 4f shells, so it melted Lu in place of Tm, and only the DFT relaxation tells the two apart. There Tm is trivalent, with its 4f electrons held in the core, so their levels are left out of the gap.", "check_against_measurements": "This method missed its check: for six elements, differences between mean shifts were 0.32 V off, where 0.25 was allowed and predicting no change gives 0.44. That supports a large change's direction, and not its size. The other quantities are unchecked. No measured shift was compared for Tm. Measured with Y alone, in other stacks: −0.14 V for 0.1 nm of its oxide, and −0.22 V for 0.7 nm (Zheng et al., IEEE Transactions on Electron Devices, 2022).", "limits": "There is no silicon channel, gate metal or fixed charge, and the layer was put at the interface by hand. The potentials have no explicit long-range electrostatics. PET-MAD's energies favour large dipoles more than r²SCAN's do, so it probably exaggerates differences between layers. The slab's free faces can set its gap. The melt's height is fixed by an assumed volume for each oxide, which the added thickness mostly repeats.", "note": "This is one small glass. Its step scatters from glass to glass by 0.6 to 1.2 V, depending on the layer, so only the mean of many is a prediction. A state's shares are as our DFT code divides it among the atoms, and another division would give other shares.", "caution": "Some of these results are doubtful; see the notes after them.", "zero_of_the_shifts": "The blank only adds HfO₂ to HfO₂, which should shift nothing, yet its vacuum step lies 0.26 ± 0.05 V from that of the stack with no layer, for an unknown cause. So the zero of these shifts is unsure by about that much, and those from the blank were mostly more negative than the measured ones.", "threshold_shift_of_all_cells_V": {"mean": -0.305, "standard_error": 0.077, "cells": 127, "mean_from_the_stack_with_no_layer": -0.043}, "r2SCAN": {"vacuum_step_hafnia_less_silica_eV": -1.187, "slab_gap_eV": 3.978, "highest_filled_state_shares": {"Si": 0.02, "O": 0.94, "Hf": 0.01, "Y": 0.01, "Tm": 0.02}, "lowest_empty_state_shares": {"Si": 0.01, "O": 0.45, "Hf": 0.52, "Y": 0.03, "Tm": 0.01}, "threshold_shift_V": -0.955, "largest_force_left_eV_per_angstrom": 0.759, "dopants": {"Tm": {"effective_coordination_number": 4.85, "oxygen_bond_angstrom": 2.179, "share_of_its_oxygens_on_Si": 0.67, "share_of_its_oxygens_on_Hf": 0.27}, "Y": {"effective_coordination_number": 5.66, "oxygen_bond_angstrom": 2.275, "share_of_its_oxygens_on_Si": 0.57, "share_of_its_oxygens_on_Hf": 0.52}}, "Si_O_Si_bridges": 38, "oxygens_on_one_Si": 20, "O_O_bonds": 0}, "structure_from_the_learned_potentials": {"cell_angstrom": [10.5, 10.5, 29.0], "elements": "Si Si O O O Si O Si Si O O Si O O Si O O O O O O Si O O Si Si Si Si O O O Si O O O O Si O Si O O O O O Si O O O Si O O Si O Si O O Si O O O Si O Si O O O O O Si O Si O Hf O Hf O O O O O O O O O Hf Hf Hf Hf O O O O O O O Hf Hf Hf O O O O O Hf Hf O O O O Hf O Hf O O O Hf O Hf Hf O Hf O O Hf O O O O Hf Hf Hf O Hf O O O O O Hf O Hf O O O O Y O O Y O O Tm O Tm Y O Tm O Y Tm O O O O", "tags": "11010011101110000100101101000010011000100000001101111100010111110011101111111111112121212122211211222122222122221212212212121221212111212111122211111111111111111111", "positions_angstrom": [[6.501, 6.613, 17.274], [5.843, 7.59, 9.406], [6.332, 1.3, 5.06], [5.448, 2.662, 13.146], [5.314, 8.679, 8.267], [4.929, 1.329, 5.913], [1.198, 0.885, 10.412], [8.401, 3.7, 10.447], [5.602, 1.528, 14.337], [9.841, 3.925, 6.787], [1.684, 3.205, 11.242], [0.428, 1.272, 15.174], [9.563, 2.522, 10.788], [1.359, 10.039, 5.306], [8.41, 9.022, 7.254], [3.289, 8.158, 5.486], [5.456, 6.79, 6.283], [4.945, 7.764, 12.385], [3.045, 9.826, 7.499], [9.927, 9.384, 6.825], [4.586, 6.682, 9.86], [8.284, 3.799, 7.248], [2.122, 9.381, 11.64], [6.987, 3.154, 11.054], [10.483, 0.13, 5.951], [5.825, 6.642, 13.106], [7.74, 1.018, 5.834], [6.879, 6.454, 6.977], [4.402, 2.863, 5.993], [0.426, 1.409, 6.821], [8.695, 3.83, 16.116], [3.821, 6.833, 6.266], [3.861, 0.31, 5.223], [1.905, 0.486, 18.505], [9.376, 8.348, 16.407], [8.003, 7.577, 6.649], [0.567, 2.962, 7.213], [3.082, 6.84, 7.744], [0.604, 2.426, 10.313], [7.867, 2.301, 6.82], [8.279, 9.181, 8.846], [9.19, 0.723, 5.08], [6.716, 6.516, 8.596], [3.444, 5.372, 5.639], [4.472, 10.071, 8.272], [1.948, 3.514, 6.638], [9.382, 1.331, 15.716], [3.869, 0.002, 9.769], [2.856, 9.693, 5.869], [9.47, 8.241, 11.05], [1.262, 0.018, 15.824], [3.537, 5.841, 8.947], [6.733, 8.271, 10.567], [8.14, 2.308, 16.203], [8.104, 3.951, 8.84], [0.556, 2.949, 8.831], [3.469, 4.04, 6.589], [2.105, 7.707, 16.82], [7.447, 10.14, 6.616], [2.772, 8.149, 14.373], [5.716, 3.692, 11.887], [3.329, 0.998, 12.177], [2.875, 4.373, 11.284], [10.288, 6.607, 14.181], [3.98, 4.497, 8.094], [5.157, 0.792, 7.447], [2.461, 5.384, 10.079], [8.342, 10.445, 11.242], [2.677, 0.215, 10.904], [7.414, 4.981, 6.552], [8.178, 9.072, 10.449], [4.886, 6.613, 17.285], [7.612, 6.606, 19.904], [9.683, 9.335, 13.841], [3.52, 6.738, 15.624], [1.48, 2.472, 15.675], [6.053, 2.567, 20.265], [3.22, 3.099, 17.692], [9.02, 8.015, 20.109], [7.091, 7.834, 18.254], [2.333, 2.627, 20.298], [9.518, 0.339, 19.096], [2.327, 9.489, 23.932], [9.329, 5.474, 20.046], [2.325, 2.805, 22.406], [1.698, 4.414, 17.444], [5.824, 8.054, 22.412], [8.823, 9.151, 18.223], [4.075, 6.651, 21.926], [6.958, 10.118, 19.416], [9.326, 9.485, 23.937], [7.575, 9.173, 22.119], [2.324, 1.429, 23.879], [7.812, 2.159, 17.82], [6.043, 5.202, 12.358], [4.077, 0.14, 23.504], [4.018, 6.638, 19.774], [0.611, 1.594, 19.675], [2.325, 6.68, 23.882], [0.575, 9.172, 22.116], [0.578, 6.652, 21.925], [4.747, 1.215, 18.25], [0.575, 3.923, 22.114], [5.825, 2.806, 22.406], [7.576, 0.138, 23.505], [2.323, 4.238, 23.933], [7.574, 6.653, 21.926], [4.215, 8.574, 18.905], [4.074, 1.402, 21.922], [7.576, 5.389, 23.505], [0.578, 1.401, 21.921], [9.326, 2.805, 22.406], [7.234, 5.414, 18.158], [5.827, 4.234, 23.936], [9.292, 2.603, 20.274], [4.075, 5.389, 23.507], [7.577, 1.401, 21.922], [7.64, 1.388, 19.783], [0.576, 5.388, 23.504], [9.326, 6.676, 23.879], [2.328, 8.991, 18.283], [4.076, 3.923, 22.118], [4.637, 4.787, 19.51], [9.326, 8.055, 22.41], [2.238, 7.815, 20.216], [4.078, 9.175, 22.115], [9.325, 1.425, 23.875], [0.454, 2.958, 18.232], [2.326, 8.056, 22.409], [5.523, 9.865, 17.974], [0.576, 0.14, 23.502], [3.771, 9.871, 16.795], [4.188, 2.878, 19.49], [5.765, 10.457, 13.964], [5.825, 9.483, 23.94], [10.434, 5.611, 17.661], [9.326, 4.236, 23.934], [6.837, 2.009, 15.295], [3.022, 1.23, 16.794], [7.152, 9.884, 16.769], [0.459, 6.696, 19.616], [5.826, 1.423, 23.874], [7.576, 3.923, 22.116], [5.823, 6.674, 23.881], [2.858, 4.653, 12.847], [7.726, 9.029, 14.818], [0.339, 8.432, 18.579], [2.412, 5.148, 15.774], [9.028, 4.005, 18.476], [0.591, 1.331, 13.548], [5.076, 6.332, 14.502], [3.896, 9.327, 13.082], [4.355, 3.718, 10.964], [10.281, 10.204, 12.053], [2.568, 2.62, 13.565], [7.222, 6.855, 15.878], [9.177, 6.658, 12.369], [8.92, 5.01, 11.189], [9.204, 5.982, 15.852], [0.724, 8.457, 15.127], [2.141, 5.61, 19.012], [7.362, 7.257, 13.305], [5.812, 7.329, 20.403], [4.108, 1.709, 15.066]]}, "structure_after_r2SCAN": {"cell_angstrom": [10.5, 10.5, 29.0], "elements": "Si Si O O O Si O Si Si O O Si O O Si O O O O O O Si O O Si Si Si Si O O O Si O O O O Si O Si O O O O O Si O O O Si O O Si O Si O O Si O O O Si O Si O O O O O Si O Si O Hf O Hf O O O O O O O O O Hf Hf Hf Hf O O O O O O O Hf Hf Hf O O O O O Hf Hf O O O O Hf O Hf O O O Hf O Hf Hf O Hf O O Hf O O O O Hf Hf Hf O Hf O O O O O Hf O Hf O O O O Y O O Y O O Tm O Tm Y O Tm O Y Tm O O O O", "tags": "11010011101110000100101101000010011000100000001101111100010111110011101111111111112121212122211211222122222122221212212212121221212111212111122211111111111111111111", "positions_angstrom": [[6.017, 5.262, 16.976], [5.78, 7.55, 9.38], [6.332, 1.3, 5.06], [5.317, 2.21, 13.046], [5.314, 8.679, 8.267], [4.929, 1.329, 5.913], [1.163, 0.787, 10.358], [8.252, 3.481, 10.407], [5.272, 0.938, 14.075], [9.841, 3.925, 6.787], [1.478, 3.138, 11.329], [0.139, 0.49, 14.95], [9.44, 2.325, 10.652], [1.359, 10.039, 5.306], [8.41, 9.022, 7.254], [3.289, 8.158, 5.486], [5.456, 6.79, 6.283], [4.811, 7.391, 12.22], [3.045, 9.826, 7.499], [9.927, 9.384, 6.825], [4.546, 6.631, 9.819], [8.284, 3.799, 7.248], [2.092, 9.16, 11.404], [6.82, 2.894, 10.936], [10.483, 0.13, 5.951], [5.646, 6.317, 13.069], [7.74, 1.018, 5.834], [6.879, 6.454, 6.977], [4.402, 2.863, 5.993], [0.426, 1.409, 6.821], [8.581, 2.806, 15.915], [3.821, 6.833, 6.266], [3.861, 0.31, 5.223], [1.517, -0.568, 18.139], [8.878, 7.418, 15.988], [8.003, 7.577, 6.649], [0.567, 2.962, 7.213], [3.082, 6.84, 7.744], [0.511, 2.311, 10.283], [7.867, 2.301, 6.82], [8.279, 9.181, 8.846], [9.19, 0.723, 5.08], [6.716, 6.516, 8.596], [3.444, 5.372, 5.639], [4.472, 10.071, 8.272], [1.948, 3.514, 6.638], [9.05, 0.325, 15.439], [3.875, -0.013, 9.773], [2.856, 9.693, 5.869], [9.387, 7.946, 10.79], [1.005, -0.798, 15.43], [3.48, 5.802, 8.953], [6.647, 8.21, 10.562], [7.859, 1.378, 15.974], [8.104, 3.951, 8.84], [0.556, 2.949, 8.831], [3.469, 4.04, 6.589], [1.785, 6.68, 16.458], [7.447, 10.14, 6.616], [2.268, 7.292, 13.977], [5.56, 3.326, 11.865], [3.085, 0.817, 12.237], [2.778, 4.213, 11.334], [10.12, 5.777, 13.99], [3.98, 4.497, 8.094], [5.157, 0.792, 7.447], [2.456, 5.274, 10.126], [8.331, 10.154, 11.378], [2.644, 0.097, 10.864], [7.414, 4.981, 6.552], [8.118, 8.904, 10.407], [4.399, 5.365, 17.027], [7.174, 5.57, 19.574], [9.57, 8.551, 13.474], [3.036, 5.797, 15.115], [1.09, 1.659, 15.621], [5.648, 1.415, 19.943], [2.848, 2.108, 17.484], [8.625, 6.962, 19.736], [6.728, 6.624, 17.742], [1.911, 1.478, 20.0], [9.113, -0.729, 18.716], [1.898, 8.336, 23.606], [8.922, 4.461, 19.762], [1.896, 1.651, 22.08], [1.309, 3.373, 17.102], [5.395, 6.9, 22.086], [8.371, 8.091, 17.842], [3.646, 5.497, 21.6], [6.588, 8.997, 18.982], [8.897, 8.332, 23.61], [7.146, 8.019, 21.793], [1.895, 0.275, 23.553], [7.448, 1.155, 17.538], [5.821, 4.792, 12.5], [3.648, -1.014, 23.178], [3.617, 5.546, 19.372], [0.193, 0.518, 19.342], [1.896, 5.526, 23.555], [0.146, 8.019, 21.79], [0.149, 5.498, 21.599], [4.314, 0.119, 17.95], [0.146, 2.769, 21.787], [5.396, 1.652, 22.08], [7.147, -1.015, 23.179], [1.894, 3.084, 23.607], [7.144, 5.499, 21.6], [3.817, 7.521, 18.48], [3.645, 0.248, 21.596], [7.147, 4.235, 23.179], [0.149, 0.247, 21.594], [8.896, 1.651, 22.08], [6.696, 4.209, 18.095], [5.398, 3.08, 23.609], [8.869, 1.497, 19.967], [3.646, 4.235, 23.181], [7.148, 0.247, 21.596], [7.24, 0.276, 19.458], [0.147, 4.235, 23.178], [8.897, 5.522, 23.553], [1.926, 7.949, 17.974], [3.647, 2.77, 21.792], [4.211, 3.696, 19.315], [8.896, 6.901, 22.084], [1.827, 6.783, 19.858], [3.649, 8.022, 21.789], [8.896, 0.271, 23.549], [0.084, 1.968, 18.019], [1.897, 6.902, 22.083], [5.127, 8.788, 17.545], [0.147, -1.014, 23.176], [3.444, 8.899, 16.295], [3.773, 1.801, 19.251], [5.424, 9.889, 13.633], [5.396, 8.329, 23.614], [10.056, 4.614, 17.366], [8.897, 3.082, 23.607], [6.591, 1.15, 15.029], [2.722, 0.263, 16.536], [6.772, 8.95, 16.387], [0.032, 5.656, 19.25], [5.397, 0.27, 23.547], [7.147, 2.77, 21.79], [5.394, 5.521, 23.555], [2.806, 4.525, 12.92], [7.512, 8.766, 14.406], [-0.061, 7.386, 18.174], [2.119, 4.0, 15.376], [8.645, 2.99, 18.242], [0.32, 0.819, 13.379], [4.815, 6.336, 14.465], [3.529, 8.73, 13.082], [4.175, 3.434, 10.986], [10.352, 9.736, 11.869], [2.231, 2.36, 13.67], [6.761, 4.991, 15.597], [9.072, 6.451, 12.284], [8.688, 4.731, 11.27], [8.861, 5.027, 15.521], [0.346, 7.61, 14.935], [1.733, 4.549, 18.701], [7.186, 6.886, 13.265], [5.388, 6.31, 20.049], [3.826, 1.087, 14.886]]}, "notes_on_the_results": {"known_limit": "Where our DFT code holds a lanthanide's 4f shell in the core, it uses pslibrary's PAW files with an added f projector. That projector was set by agreement with VASP, so a repeat in VASP isn't wholly independent. "}, "run_times": ["melt and quench of 2 cells with the learned potential PET-MAD, 64 runs (164 atoms): 2,358 to 5,002 s each on 4 vCPUs (AMD EPYC, Intel Xeon).", "r²SCAN relaxation in our DFT code, 128 runs (164 atoms): 153 to 1,364 s each on 16 vCPUs (AMD EPYC, Intel Xeon).", "HSE06 single point in our DFT code, 4 runs (164 atoms): 832 to 1,126 s each on 16 vCPUs (AMD EPYC, Intel Xeon)."]}